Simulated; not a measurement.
{"formula": "MoB2", "space_group": "P6/mmm", "property": "Raman spectrum", "method": {"name": "harmonic modes at Γ, from force constants by perturbation theory in r²SCAN", "program": "The DFT code, with our own scripts for the modes and their symmetries", "known_error": "In our tests on 8 metals, half of 23 measured Raman lines were met within 2.1%, but three were 13 to 15% off."}, "notes": ["Only a few kinds of bond are examined in naming a mode's motion, so it may also stretch others.", "The lines' areas aren't calculated.", "The k-points can move a metal's low modes far: in our tests a denser mesh raised one by half in one metal, and made a large imaginary one real in another.", "Wavevectors q are in the reciprocal axes of the conventional cell.", "The remaining notes are on the crystal's structure and ground state.", "A real form can lie above another if it is made at high pressure or temperature. DFT can also misrank two forms, as r²SCAN puts rutile above anatase, and hcp Co above bcc."], "caution": "Some of these results are doubtful; see the notes after them.", "values": {"lines_allowed_by_symmetry": 1, "strongest_line_cm-1": 857, "strongest_line_percent_of_area": null, "strongest_line_efficiency_1e-9_per_cm_per_sr": null, "total_efficiency_1e-9_per_cm_per_sr": null, "lines": [{"frequency_cm-1": 857, "symmetry": "E2g", "kinetic_energy_and_motion": "B 100%; stretches B–B"}], "optical_modes_by_where_symmetry_allows_them": {"Raman": "E2g", "infrared": "A2u + E1u", "neither Raman nor infrared": "B1g"}}, "structure": {"cell": {"a": 3.017, "c": 3.324}, "sites": [["Mo", "1a", 0, 0, 0], ["B", "2d", "1/3", "2/3", 0.5]], "relaxed_in": "r²SCAN", "starting_structure": "a calculated one from the Materials Project"}, "ground_state": {"method": "r²SCAN", "program": "dft", "energy_above_hull_meV_per_atom": 178, "magnetic_order": "none"}, "notes_on_the_results": {"notes": ["In r²SCAN the crystal has no gap, so any laser would be in resonance.", "Its harmonic spectrum, by frozen waves, has a mode of 119i cm⁻¹ at q = (1/4, 1/4, 1/2), so the crystal may distort at 0 K, and all of this is for the undistorted structure.", "The remaining notes are on the crystal's structure and ground state.", "The crystal lies 178 meV per atom above another structure of this formula, one from the Materials Project in space group R-3m."]}, "run_times": {"this_property": ["r²SCAN DFPT Γ-point phonons with their ground state (3 atoms, 9,680 k-points): 60 s on 16 vCPUs (AMD EPYC)."]}}